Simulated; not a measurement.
{"formula": "Bi2(SO4)(TeO3)2", "space_group": "C2/c", "property": "point defect", "of": {"defect": "S vacancy"}, "method": {"name": "r²SCAN supercell at one k-point, searched from several starting structures in PBEsol, corrected for its size, and set against HSE06's band edges", "program": "VASP 6.6.1, with our DFT code for the band edges and the permittivity, and pydefect 0.10.1 for the correction", "known_error": "This sort of defect wasn't checked systematically, but donors' levels deeper than 0.1 eV were 0.4 eV from measured ones on average, and anion vacancies' 0.6 eV; formation energies were 0.5 eV off for Schottky and Frenkel pairs, nearly all in halides, and a like calculation of neutral oxygen vacancies was 0.8 eV off."}, "notes": ["Charges from +2 to −6 were calculated, in a supercell of 90 atoms whose images lie 9.6 Å apart. There, at one mean-value k-point, away from Γ, VASP relaxed 70 defect structures with PBEsol, and then, with r²SCAN, the best at each charge that the defect held. A relaxation stops, often at its first step in the second functional, once it is predicted to gain under 4 meV more in the first or 8 meV in the second, and that gain is counted. One that runs out of steps may have up to 50 meV left. The size correction (after Kumagai and Oba) uses a static permittivity of 14 to 21 by axis.", "The band edges are HSE06's, by our DFT code, 4.9 eV apart. Aligned by the mean electrostatic potential, HSE06's valence-band top lies 0.62 eV below r²SCAN's, and its conduction-band bottom 0.29 eV above r²SCAN's, whose gap is 4.03 eV with the supercell's settings. These values leave out spin–orbit coupling, which narrows the ground state's gap by 0.38 eV. Unless it is said below, a deep level stays put while those edges move, so its depth changes by that edge's shift.", "Each charge's spin was chosen at a k-point that splits degenerate levels, and in PBEsol unless another came close there, so a higher one may be the true one. Only the nearest neighbours are listed, so longer bonds may be left out.", "The remaining notes are on the crystal's structure and ground state.", "With spin–orbit coupling a gap in r²SCAN is usually too narrow, so it needn't be nearer the real one than the gap without."], "caution": "Some of these results are doubtful; see the notes after them.", "structure": {"cell": {"a": 15.829, "b": 7.563, "c": 8.117, "beta": 112.79}, "sites": [["Bi", "8f", 0.1814, 0.1479, 0.1436], ["Te", "8f", 0.1139, 0.4263, 0.4647], ["S", "4e", 0, 0.8979, 0.25], ["O", "8f", 0.0128, 0.214, 0.9083], ["O", "8f", 0.0833, 0.0093, 0.2988], ["O", "8f", 0.1244, 0.3703, 0.2461], ["O", "8f", 0.1957, 0.2665, 0.6218], ["O", "8f", 0.2013, 0.3879, 0.0056]], "relaxed_in": "r²SCAN", "starting_structure": "a calculated one from the Materials Cloud three-dimensional crystals database, as copied in the data set Massive Atomic Diversity"}, "values": {"stable_charges": null, "transition_levels": null, "formation_energy_with_fermi_level_at_valence_band_top_eV": null, "formation_energy_with_fermi_level_in_mid_gap_eV": null}, "ground_state": {"method": "r²SCAN", "program": "our DFT code", "energy_above_hull_meV_per_atom": 0, "magnetic_order": "none"}, "notes_on_the_results": {"notes": ["The defect's levels aren't settled, since at a charge of −2 the whole cell rearranged.", "The study goes on without counting those runs of the defect, so none of the numbers below is settled. As the Fermi level rises through the gap, the defect's charge goes from +2 to +1, then −1, then −3, then −5, then −6. (+2/+1) lies 0.82 eV above the valence-band top and 4.12 eV below the conduction-band bottom. (+1/−1) lies 1.96 eV above the valence-band top and 2.98 eV below the conduction-band bottom. It takes more than one electron at once (negative U), and there the charge 0 lies 0.49 eV higher. (−1/−3) lies 2.22 eV above the valence-band top and 2.72 eV below the conduction-band bottom. It takes more than one electron at once, but there the charge −2 lies 0.09 eV higher, so near that a negative U isn't shown. (−3/−5) lies 2.82 eV above the valence-band top and 2.12 eV below the conduction-band bottom. It takes more than one electron at once (negative U), and there the charge −4 lies 0.32 eV higher. (−5/−6) lies 2.83 eV above the valence-band top and 2.11 eV below the conduction-band bottom.", "At a charge of −6, one O atom nearby moves 1.4 Å, and then has 1 Te at 2.00 Å and 1 Bi at 2.18 Å, while 4 other O atoms move 0.8 to 1.0 Å, and 10 atoms have between them formed 3 O–Te bonds of 1.87 to 2.00 Å and 2 Bi–O bonds of 2.44 to 2.47 Å. At a charge of −5, with one unpaired electron and 77% of the atoms' spin on two O and one Te, one O atom nearby moves 1.3 Å, and then has 1 Te at 1.96 Å, while 4 other O atoms move 0.7 to 1.1 Å, and 8 atoms have between them formed 4 O–Te bonds of 1.88 to 2.01 Å. At a charge of −3, with one unpaired electron and 95% of the atoms' spin on two O, one O atom nearby moves 1.1 Å away from the site, and then has 1 Te at 1.96 Å and 1 Bi at 2.23 Å, while 4 other O atoms move 0.6 to 1.0 Å, and 6 atoms have between them formed 1 O–O bond of 1.34 Å and 2 O–Te bonds of 1.96 Å. At a charge of −1, with one unpaired electron and 94% of the atoms' spin on three O, one O atom nearby moves 1.4 Å, into the empty site, and then has 2 O at 1.36 Å, while one other O atom moves 1.0 Å away from the site, and 5 atoms have between them formed 2 O–O bonds of 1.36 Å and 1 O–Te bond of 1.96 Å. At a charge of +1, with one unpaired electron and 79% of the atoms' spin on two O, one O atom nearby moves 1.7 Å, into the empty site, and then has 1 O at 1.29 Å, while one other O atom moves 1.4 Å, and 4 atoms have between them formed 2 O–O bonds of 1.28 Å.", "Formation energy, not settled: 4.41 eV with the Fermi level in mid-gap (2.64 eV at the valence-band top and −9.36 eV at the conduction-band bottom), under the conditions of growth that favour the defect most, with a chemical potential, counted from the element at 0 K, of −3.12 eV for S, in equilibrium with O₂ gas at 1000 K and 1 bar and solid BiTeO₄ from the Materials Project. Under the conditions that favour it least, it costs 2.29 eV more. Where the energy is below zero, the defect would form until it had moved the Fermi level.", "At a charge of +1 the defect can capture an electron from the conduction-band bottom, which frees 2.49 eV. Its luminescence isn't settled, since its levels aren't, so these numbers are only for information. The atoms then move, by 8.8 amu^½ Å in mass-weighted distance, and give 1.65 eV to phonons, so the emission peaks at 0.83 eV. Of that relaxation, 0.30 eV is the correction for the cell's size, mostly for the ions' polarisation beyond it. The motion and its forces are only those within the cell. By the forces that set off that motion, the phonons' mean energy is 60 meV, and so the Huang–Rhys factor is 28. That makes the band 0.74 eV wide at half its height in the cold, and 0.82 eV at 300 K. The two states' parabolas cross 0.10 eV up, which is the classical barrier to capture without light. Any error in HSE06's gap passes into these energies. This capture is at the level (+1/0), 2.45 eV above the valence-band top and 2.49 eV below the conduction-band bottom. That isn't among the levels above, since the state at a charge of 0 misses being stable by 0.49 eV where it comes nearest. In that state, with two unpaired electrons and 74% of the atoms' spin on two O, one O atom nearby moves 1.8 Å, and then has 1 O at 1.38 Å, while one other O atom moves 1.6 Å, and 5 atoms have between them formed 2 O–O bonds of 1.27 to 1.38 Å and 1 O–Te bond of 2.36 Å.", "At a charge of −2 and −4 at least one starting structure didn't settle, or rearranged the whole cell, and is left out. At the higher charges, the vacancy's holes can bond the anions around it in many ways. So further starting structures brought those anions together, or moved one towards the empty site. The most promising new structures, if any, were also relaxed in r²SCAN, and count where it finds them clearly lower. A still lower one isn't ruled out. At a charge of −6 the correction for the cell's size is 2.9 eV. It takes the charge as a point, and hasn't been tested here at so high a charge, so what rests on that state is less sure than usual. Not every starting structure settled in the search for a distortion that traps a hole at a charge of −6, so a lower state at a charge of −5 may have been missed.", "These further numbers aren't settled. Another state at a charge of −2 isn't counted, since the whole cell rearranged. If it is counted, then by r²SCAN's own states, at +2, +1, 0, −1, −2, −3, −4, −5 and −6, the uncounted state at a charge of −2 misses being stable by 0.22 eV. At a charge of −5 the search for a trapped hole found one that is bound by 2.94 eV, but without the hole that structure relaxes in PBEsol to 0.47 eV below the counted one at −6. The distortion that traps the hole costs 0.72 eV, so that its light would peak at 1.29 eV.", "The remaining notes are on the crystal's structure and ground state.", "Without spin–orbit coupling, a wide gap in r²SCAN of an oxide of Bi is typically within about 10% of the measured edge of absorption."]}, "run_times": {"this_property": ["Our DFT code, r²SCAN single point (30 atoms, 3×3×3 k-mesh): 16 s on 4 vCPUs (AMD EPYC).", "Our DFT code, HSE06 single point with band energies (30 atoms, 16 k-points, bands at 2 k-points): 2.5 min on 16 vCPUs (AMD EPYC).", "Our DFT code, r²SCAN single point with band energies (30 atoms, 48 k-points, bands at 4 k-points): 12 s on 16 vCPUs (AMD EPYC).", "Our DFT code, r²SCAN DFPT Γ-point phonons, permittivity and Born charges with their ground state (30 atoms, 3×3×3 k-mesh, further k-points of its own for the field's response): 1.8 min on 16 vCPUs (AMD EPYC).", "Our DFT code, r²SCAN DFPT Γ-point phonons with their ground state (30 atoms, 100 k-points): 4.0 min on 16 vCPUs (AMD EPYC).", "pydefect, finite-size charge corrections, 92 runs: 2 to 8 s each on 4 vCPUs, summing to 4.0 min.", "Its runs, timed or not, include those on the perfect crystal, and any on an element, but not those behind its hull of competing phases."]}}